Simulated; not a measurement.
{"formula": "SrCaB12", "space_group": "Fm-3m", "property": "relaxed structure and formation energy", "method": {"name": "r²SCAN", "program": "dft", "known_error": "On alloys and other crystals with few anions or none in our tests, it missed measured formation enthalpies by 0.05 eV per atom and volumes by 1.5% on average. Its competing phases and elements may have used any of our builds. Put on one zero, their energies agreed within 0.13 meV per atom in nine of ten, but about one magnetic run in fifty ended in another state."}, "notes": ["A learned potential took the relaxation's first steps, and DFT finished it. No distortion of lower symmetry was looked for, except any that an order of spins or orbitals brings, so the crystal may be unstable against one.", "The hull is built from a list of measured and predicted phases of these elements, in the same method. Most of those were relaxed by a learned potential and then loosely by DFT, which in a few left the potential's cell as it was.", "The formation energy is relative to fcc Sr (ferromagnetic in r²SCAN, unlike the real metal; the moments lower that metal by about 8 meV per Sr atom), fcc Ca and α-rhombohedral B.", "Our list of phases has no other structure of this formula, so none was compared."], "caution": "Some of these results are doubtful; see the notes after them.", "structure": {"cell": {"a": 8.327}, "sites": [["Sr", "4a", 0, 0, 0], ["Ca", "4b", 0.5, 0.5, 0.5], ["B", "48g", 0.1013, 0.25, 0.25]], "relaxed_in": "r²SCAN", "before_relaxation": {"source": "a calculated one from the Alexandria database", "space_group": "Fm-3m", "cell": {"a": 8.348}, "sites": [["Sr", "4a", 0, 0, 0], ["Ca", "4b", 0.5, 0.5, 0.5], ["B", "48g", 0.1011, 0.25, 0.25]]}}, "values": {"formation_energy_eV_per_atom": -0.501, "energy_above_hull_meV_per_atom": 1, "cohesive_energy_eV_per_atom": 6.08, "band_gap_eV": 0.0, "states_at_fermi_level_per_eV_per_atom": 0.012, "unenhanced_sommerfeld_coefficient_mJ_per_K2_per_mol_of_atoms": 0.03, "density_g_per_cm3": 2.96, "volume_Å3_per_atom": 10.31, "magnetic_order": "none", "dimensions_of_bonding": 3, "is_polar": false, "nearest_neighbours_Å": {"B–B": 1.69, "Ca–B": 3.06, "Sr–B": 3.06}, "neighbours": {"Sr": "24 B at 3.06 Å", "Ca": "24 B at 3.06 Å", "B": "5 B (1 at 1.69 and 4 at 1.75 Å), 2 Sr at 3.06 Å and 2 Ca at 3.06 Å"}, "lowest_mixture_of_other_formulas": [{"formula": "SrCa2B18", "space_group": "P4/mmm", "share_of_atoms": 0.75, "formation_energy_eV_per_atom": -0.493, "structure_is_by_analogy": true}, {"formula": "SrB6", "space_group": "Pm-3m", "share_of_atoms": 0.25, "formation_energy_eV_per_atom": -0.527, "structure_is_from": "the Materials Project"}], "energy_above_that_mixture_meV_per_atom": 1}, "notes_on_the_results": {"notes": ["The states at the Fermi level are averaged over about 0.1 eV. The mesh of k-points doesn't resolve so few, so they and the Sommerfeld coefficient are only rough.", "The relaxed crystal is itself among the listed phases, one from Alexandria.", "No moments survive from a start with parallel spins.", "Any gap is under 0.05 eV, as the valence and conduction bands touch or nearly do.", "Its bands, in r²SCAN, touch or overlap only slightly, and that functional can close a real gap."]}, "run_times": {"relaxation_and_ground_state": ["The learned potential PET-MAD, first guess at the structure, which DFT may not use (14 atoms): 12 s on 4 vCPUs (Intel Xeon).", "r²SCAN single point, 3 runs (14 atoms): from 5 s (6×6×6 k-mesh, light settings) to 7 s (6×6×6 k-mesh, spin-polarised, light settings) on 4 vCPUs (AMD EPYC), summing to 18 s.", "r²SCAN relaxation (14 atoms, 7×7×7 k-mesh, 6 steps): 10 s on 4 vCPUs (AMD EPYC).", "r²SCAN relaxation, 2 runs (14 atoms, 2 steps): 7 s (7×7×7 k-mesh) and 7 s (9×9×9 k-mesh) on 16 vCPUs (AMD EPYC).", "r²SCAN single point with band energies, 3 runs (14 atoms, 7×7×7 k-mesh): from 5 s (bands at 10 k-points) to 11 s (bands at 69 k-points) on 4 vCPUs (AMD EPYC), summing to 22 s.", "r²SCAN single point with band energies (14 atoms, 7×7×7 k-mesh, bands at 179 k-points): 6 s on 16 vCPUs (AMD EPYC).", "Together these used 9.5 vCPU-minutes."]}}